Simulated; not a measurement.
{"formula": "Y4Sc3Pd2", "space_group": "C2/m", "property": "Bader charges", "method": {"name": "r²SCAN, with Bader's analysis of the density", "program": "our DFT code", "known_error": "In our tests on over 100 crystals, our DFT code's and VASP's mean charges of an element differed by 0.01 e in the median, and by about 0.3 e at most, in perchlorates, where our DFT code's match a calculation with all the electrons."}, "notes": ["Sites are numbered by element in the order of the structure's list, and are given only where an element's atoms differ by 0.05 e or more.", "A Bader charge is not an oxidation state: in a salt it's usually smaller, and in an alloy it also counts how the atoms share the space.", "Our own script averages the atoms' charges, and gives any maximum of the density on a bond between two like atoms of a non-metal or metalloid to those atoms.", "The remaining notes are on the crystal's structure and ground state.", "r²SCAN can give a metal moments that are too large, or that the real one lacks, and can choose the wrong order."], "caution": "Some of these results are doubtful; see the notes after them.", "structure": {"cell": {"a": 16.523, "b": 3.578, "c": 8.791, "beta": 114.09}, "sites": [["Y", "4i", 0.2363, 0, 0.1693], ["Y", "4i", 0.3761, 0, 0.6164], ["Sc", "2a", 0, 0, 0], ["Sc", "4i", 0.0678, 0, 0.6821], ["Pd", "4i", 0.3914, 0, 0.0616]], "relaxed_in": "r²SCAN", "starting_structure": "a calculated one from the Alexandria database"}, "values": {"mean_charges_e": null}, "ground_state": {"method": "r²SCAN", "program": "our DFT code", "energy_above_hull_meV_per_atom": 80, "magnetic_order": "antiferromagnetic"}, "notes_on_the_results": {"notes": ["A run for this analysis departs from the ground state's: a moment differs by 0.35 μB. So one of the two isn't converged, or they are in different states. For that reason its figures, which follow, don't count as the crystal's values.", "Bader charges, in e, as each element's mean: Y +0.79, Sc +0.65 and Pd −2.54.", "Where an element's atoms differ, their charges by site are: Y1 +0.92, Y2 +0.65, Sc1 +1.32 and Sc2 +0.31.", "The atoms' regions have mean volumes, in Å³, of: Y 26.3, Sc 20.9 and Pd 34.7."]}, "run_times": {"this_property": ["Our DFT code, r²SCAN single point with Bader charges (9 atoms, 450 k-points, spin-polarised): 12 min on 16 vCPUs (AMD EPYC)."]}}